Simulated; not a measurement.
{"material": "amorphous AlLuO₃ on Si", "family": "amorphous insulators on silicon, germanium and other cubic channels", "design": {"channel": "Si", "host": "Al", "guest": "Lu", "share": 0.5, "nitrogen": 0}, "what": "one periodic stack of amorphous AlLuO₃ and Si(001), with two interfaces", "formula": "Al24Lu24O88Si88", "method": "A stack is periodic, with two abrupt interfaces on Si(001), and has no native oxide, interlayer, hydrogen or fixed charge. The insulator has just enough extra anions to take the electrons of the faces' cut bonds. The insulator was melted and quenched between the faces by the learned potential PET-MAD, with every mass set to 25 u, under restraints that keep the channel whole, its back bonds free of anions, the anions apart and the film unpolarised. Then r²SCAN relaxed it for up to about eight steps at one k-point, with the channel's inner planes held, and lined up the two sides by the potentials at their atoms. The insulator's edges are medians over 6 cells of the glass alone, which PET-MAD quenched and r²SCAN relaxed. They are from PBE0 with 1/ε∞ of exact exchange, in one snapshot of PET-MAD's zero-point and 300 K vibrations. The channel's edges are HSE06's at r²SCAN's lattice, with the valence edge raised as spin–orbit coupling raises r²SCAN's. The code is our DFT code, but for the channel's lattice and spin–orbit shift and the glass's ε∞, which are VASP's.", "check_against_measurements": {"summary": "This method failed its check, against internal photoemission from one group on 12 channels and photoemission from seven groups on silicon. Between channels, a change in the insulator's conduction edge over the channel's valence edge was 0.68 eV off (root mean square), where 0.5 was allowed and predicting no change gives 0.70. A change of insulator was 0.69 eV off for electrons, against 0.64, and 0.87 for holes, against 0.92. Without silica, both were about twice as far off as predicting no change. Against internal photoemission, the conduction edges of insulators other than silica lay 0.5 eV too low on silicon, on average, and 0.5 eV too high on germanium. Barriers for holes were 0.7 eV too high on average, and Al₂O₃'s and HfO₂'s on silicon 0.9 to 2.3 eV too high. Nine of the alloy channels weren't compared, SiGe among them. The channel's gap, which the barrier for electrons subtracts, is unchecked, as are the density, the permittivity and the bonds.", "properties": {}}, "caveats": ["The potential feels no long-range field, and it sets where the ions near the interface end up, and so the interface's dipole. Melting eight pairs again in r²SCAN moved their mean barriers by up to 0.7 eV, and the standard errors leave that out.", "A stack has a gap if r²SCAN gives it over 0.3 eV at its one k-point. The others are averaged in, and the mean is unsound if they are the majority.", "By our own rule, a cell is partly crystallised if its cations' strongest Bragg peak is over half a perfect crystal's. Glassy ones have 0.15 to 0.4 of it, and some lie between.", "The hybrid's gaps of these glasses can miss those of real films by about 2 eV either way. Silica's is 9.9 eV against a measured 8.9 (Afanas'ev and Stesmans, 2000)."], "against_photoemission": "This very pair wasn't compared. In the check's Al₂O₃ on Si, the insulator's conduction edge over the channel's valence edge is 1.37 eV below the median of 4 series of measurements (whose values span 0.6 eV), and the barrier for holes is 1.87 eV above the median of 6 series of measurements (whose values span 1.0 eV). In the check's Al₂Hf₂O₇ on Si, the insulator's conduction edge over the channel's valence edge is 0.76 eV below one group's measured value, and the barrier for holes is 1.77 eV above one group's measured value. In the check's AlLaO₃ on Si, the insulator's conduction edge over the channel's valence edge is within 0.1 eV of one group's measured value, and the barrier for holes is 0.36 eV above what follows from that group's gap of the insulator. In the check's LaLuO₃ on Si, the insulator's conduction edge over the channel's valence edge is 0.12 eV below one group's measured value, and the barrier for holes is 0.21 eV above what follows from that group's gap of the insulator. In the check's Lu₂O₃ on Si, the insulator's conduction edge over the channel's valence edge is 0.32 eV below one group's measured value, and the barrier for holes is 0.57 eV above what follows from that group's gap of the insulator. This design may miss by another amount.", "this_stack": {"electron_barrier_ev": 1.732, "hole_barrier_ev": 3.547, "r2scan_gap_at_one_k_point_ev": 1.105}, "mean_of_all_stacks": {"electron_barrier_ev": 1.73, "hole_barrier_ev": 3.55, "percent_with_a_gap": 90.0}, "partly_crystallised": false, "strongest_bragg_peak_of_the_cations": 0.335, "mean_atom_of_the_channel_faces": {"bonds_to_insulator_anions": 2.0, "bonds_to_insulator_cations": 0.0, "bonds_along_the_face": 0.0, "share_with_under_four_bonds": 0.0}, "largest_force_left_ev_angstrom": 0.097, "quench_ps": 14.1, "structure_from_learned_potential": {"lattice_angstrom": [[10.88, 0.0, 0.0], [0.0, 10.88, 0.0], [0.0, 0.0, 30.173]], "sites_fractional": [["Si", 0.0053, 0.0199, 0.4456], ["Si", 0.217, 0.2172, 0.4533], ["Si", 0.0092, 0.5228, 0.4564], ["Si", 0.2227, 0.7196, 0.4491], ["Si", 0.512, 0.0183, 0.4525], ["Si", 0.7177, 0.2357, 0.4556], ["Si", 0.5117, 0.5126, 0.4518], ["Si", 0.7174, 0.7251, 0.449], ["Si", 0.1171, 0.374, 0.411], ["Si", 0.3671, 0.1215, 0.4075], ["Si", 0.1191, 0.8707, 0.406], ["Si", 0.367, 0.6147, 0.4056], ["Si", 0.6192, 0.3734, 0.4067], ["Si", 0.8644, 0.1352, 0.4062], ["Si", 0.6182, 0.8759, 0.4068], ["Si", 0.8715, 0.6239, 0.4075], ["Si", 0.9958, 0.2542, 0.3618], ["Si", 0.2481, 0.9942, 0.3612], ["Si", 0.9946, 0.7484, 0.3608], ["Si", 0.2443, 0.4906, 0.3614], ["Si", 0.4949, 0.2475, 0.3617], ["Si", 0.7477, 0.9996, 0.3616], ["Si", 0.4933, 0.7474, 0.3617], ["Si", 0.7489, 0.4962, 0.3617], ["Si", 0.125, 0.125, 0.3155], ["Si", 0.375, 0.375, 0.3155], ["Si", 0.125, 0.625, 0.3155], ["Si", 0.375, 0.875, 0.3155], ["Si", 0.625, 0.125, 0.3155], ["Si", 0.875, 0.375, 0.3155], ["Si", 0.625, 0.625, 0.3155], ["Si", 0.875, 0.875, 0.3155], ["Si", 0.0, 0.0, 0.2704], ["Si", 0.25, 0.25, 0.2704], ["Si", 0.0, 0.5, 0.2704], ["Si", 0.25, 0.75, 0.2704], ["Si", 0.5, 0.0, 0.2704], ["Si", 0.75, 0.25, 0.2704], ["Si", 0.5, 0.5, 0.2704], ["Si", 0.75, 0.75, 0.2704], ["Si", 0.125, 0.375, 0.2254], ["Si", 0.375, 0.125, 0.2254], ["Si", 0.125, 0.875, 0.2254], ["Si", 0.375, 0.625, 0.2254], ["Si", 0.625, 0.375, 0.2254], ["Si", 0.875, 0.125, 0.2254], ["Si", 0.625, 0.875, 0.2254], ["Si", 0.875, 0.625, 0.2254], ["Si", 0.0, 0.25, 0.1803], ["Si", 0.25, 0.0, 0.1803], ["Si", 0.0, 0.75, 0.1803], ["Si", 0.25, 0.5, 0.1803], ["Si", 0.5, 0.25, 0.1803], ["Si", 0.75, 0.0, 0.1803], ["Si", 0.5, 0.75, 0.1803], ["Si", 0.75, 0.5, 0.1803], ["Si", 0.125, 0.125, 0.1352], ["Si", 0.375, 0.375, 0.1352], ["Si", 0.125, 0.625, 0.1352], ["Si", 0.375, 0.875, 0.1352], ["Si", 0.625, 0.125, 0.1352], ["Si", 0.875, 0.375, 0.1352], ["Si", 0.625, 0.625, 0.1352], ["Si", 0.875, 0.875, 0.1352], ["Si", 0.998, 0.9983, 0.0903], ["Si", 0.2564, 0.2507, 0.0902], ["Si", 0.0077, 0.4898, 0.0883], ["Si", 0.2462, 0.7508, 0.0916], ["Si", 0.5102, 0.9942, 0.0905], ["Si", 0.7568, 0.2511, 0.0896], ["Si", 0.4974, 0.5023, 0.0904], ["Si", 0.7529, 0.748, 0.0868], ["Si", 0.1428, 0.3695, 0.0398], ["Si", 0.3921, 0.1293, 0.0485], ["Si", 0.1181, 0.8691, 0.0455], ["Si", 0.3768, 0.6368, 0.0467], ["Si", 0.6277, 0.3797, 0.0473], ["Si", 0.8936, 0.1338, 0.0433], ["Si", 0.6311, 0.878, 0.0392], ["Si", 0.8817, 0.6138, 0.044], ["Si", 0.0613, 0.206, 0.9942], ["Si", 0.2577, 0.0011, 0.0123], ["Si", 0.0277, 0.7114, 0.9985], ["Si", 0.2541, 0.5224, 0.9982], ["Si", 0.5413, 0.2286, 0.0017], ["Si", 0.7578, 0.0234, 0.9993], ["Si", 0.4551, 0.7935, 0.9997], ["Si", 0.7483, 0.4966, 0.9994], ["Al", 0.9557, 0.9026, 0.9248], ["Lu", 0.8409, 0.9109, 0.5407], ["O", 0.22, 0.1246, 0.8302], ["O", 0.6222, 0.2745, 0.5953], ["O", 0.7078, 0.0334, 0.5713], ["O", 0.1738, 0.0983, 0.9795], ["Al", 0.0135, 0.2876, 0.6021], ["Al", 0.4765, 0.3972, 0.7223], ["O", 0.6995, 0.5313, 0.7522], ["Al", 0.1537, 0.8045, 0.8635], ["Al", 0.7498, 0.7791, 0.8654], ["O", 0.6852, 0.596, 0.9669], ["Lu", 0.5167, 0.4323, 0.5643], ["Al", 0.8212, 0.4142, 0.534], ["O", 0.0705, 0.3833, 0.8434], ["O", 0.2341, 0.3426, 0.7735], ["O", 0.9609, 0.9069, 0.7398], ["O", 0.9161, 0.967, 0.4826], ["O", 0.6853, 0.0448, 0.7556], ["Lu", 0.5949, 0.1606, 0.9044], ["O", 0.6172, 0.7745, 0.7318], ["O", 0.8957, 0.4851, 0.6805], ["Lu", 0.9885, 0.0683, 0.6878], ["Lu", 0.6274, 0.9066, 0.6244], ["Al", 0.6774, 0.145, 0.7111], ["O", 0.8205, 0.9534, 0.6578], ["O", 0.2963, 0.5082, 0.848], ["O", 0.6131, 0.6222, 0.4653], ["Al", 0.3638, 0.6405, 0.825], ["O", 0.6121, 0.1272, 0.4718], ["Lu", 0.2448, 0.096, 0.8979], ["Lu", 0.6165, 0.4674, 0.8212], ["O", 0.9168, 0.1296, 0.8218], ["Lu", 0.3149, 0.9601, 0.6313], ["Lu", 0.8166, 0.8102, 0.7015], ["O", 0.0178, 0.8918, 0.5653], ["O", 0.5217, 0.3071, 0.8673], ["O", 0.7984, 0.6352, 0.8809], ["O", 0.0098, 0.3854, 0.7524], ["Al", 0.9449, 0.6269, 0.9037], ["O", 0.3228, 0.7818, 0.8587], ["Lu", 0.4683, 0.2075, 0.6475], ["O", 0.5962, 0.29, 0.7071], ["O", 0.2793, 0.6445, 0.7755], ["O", 0.7488, 0.8069, 0.8081], ["O", 0.476, 0.4507, 0.4984], ["Al", 0.7881, 0.2133, 0.8388], ["Al", 0.891, 0.339, 0.9297], ["O", 0.4319, 0.0188, 0.8938], ["O", 0.2771, 0.2528, 0.5001], ["Lu", 0.2102, 0.5035, 0.6186], ["O", 0.4584, 0.8088, 0.6471], ["Al", 0.5753, 0.0535, 0.7974], ["O", 0.6237, 0.0847, 0.6612], ["Lu", 0.2903, 0.0399, 0.7493], ["O", 0.353, 0.9043, 0.9878], ["Al", 0.3976, 0.8394, 0.527], ["O", 0.3604, 0.3449, 0.684], ["O", 0.1091, 0.9659, 0.6418], ["Lu", 0.3647, 0.2844, 0.8213], ["O", 0.8687, 0.883, 0.877], ["O", 0.043, 0.5863, 0.5989], ["O", 0.3498, 0.0829, 0.6849], ["O", 0.4415, 0.1306, 0.7831], ["O", 0.7495, 0.7678, 0.5005], ["Lu", 0.8187, 0.3797, 0.7346], ["O", 0.7569, 0.768, 0.5857], ["O", 0.1651, 0.5193, 0.6902], ["O", 0.5267, 0.5214, 0.8961], ["O", 0.4691, 0.7254, 0.9535], ["Al", 0.626, 0.621, 0.7115], ["O", 0.8101, 0.3759, 0.9774], ["O", 0.8762, 0.3692, 0.5882], ["O", 0.4801, 0.5559, 0.7045], ["Al", 0.4628, 0.873, 0.869], ["O", 0.7454, 0.2945, 0.5051], ["Lu", 0.5486, 0.1324, 0.5474], ["O", 0.4722, 0.0322, 0.5993], ["O", 0.12, 0.1321, 0.7373], ["O", 0.4017, 0.2713, 0.5777], ["Al", 0.0144, 0.5799, 0.7001], ["O", 0.8508, 0.9766, 0.9604], ["Al", 0.5986, 0.7801, 0.7884], ["Lu", 0.1355, 0.5081, 0.7925], ["Al", 0.6704, 0.6907, 0.5445], ["Al", 0.3942, 0.7149, 0.604], ["O", 0.5168, 0.7462, 0.555], ["Al", 0.0748, 0.0281, 0.5874], ["Lu", 0.0722, 0.2315, 0.8004], ["O", 0.9652, 0.7478, 0.9488], ["O", 0.4787, 0.4009, 0.7804], ["Lu", 0.164, 0.4526, 0.8976], ["O", 0.1511, 0.3429, 0.5797], ["O", 0.9656, 0.7147, 0.6684], ["O", 0.6448, 0.1217, 0.98], ["O", 0.3942, 0.5525, 0.596], ["O", 0.2518, 0.6973, 0.6406], ["O", 0.2177, 0.0906, 0.5766], ["O", 0.1414, 0.6192, 0.9837], ["Al", 0.0908, 0.8087, 0.7565], ["O", 0.7577, 0.3334, 0.8032], ["O", 0.0335, 0.656, 0.7517], ["Lu", 0.3235, 0.6812, 0.7074], ["O", 0.5225, 0.6545, 0.8131], ["O", 0.826, 0.1976, 0.6956], ["O", 0.4685, 0.9735, 0.5035], ["O", 0.1181, 0.6234, 0.4697], ["O", 0.6687, 0.0982, 0.8428], ["O", 0.7088, 0.5307, 0.5555], ["Lu", 0.8981, 0.9437, 0.808], ["Lu", 0.8472, 0.5783, 0.6211], ["O", 0.0519, 0.2499, 0.6569], ["O", 0.4971, 0.2843, 0.954], ["Lu", 0.0836, 0.7702, 0.6146], ["O", 0.3139, 0.474, 0.9517], ["O", 0.5148, 0.9048, 0.8126], ["O", 0.2965, 0.2904, 0.8965], ["O", 0.1105, 0.9246, 0.9032], ["O", 0.1108, 0.1141, 0.4656], ["O", 0.3034, 0.8284, 0.5744], ["O", 0.0857, 0.6586, 0.8751], ["O", 0.9563, 0.137, 0.5882], ["O", 0.7131, 0.6631, 0.6652], ["O", 0.2282, 0.8553, 0.7297], ["Lu", 0.1722, 0.3175, 0.707], ["Al", 0.4326, 0.3914, 0.9129], ["O", 0.9718, 0.4781, 0.9211], ["Lu", 0.7728, 0.1714, 0.6193], ["O", 0.3094, 0.7771, 0.4865], ["Al", 0.2556, 0.2366, 0.5564], ["O", 0.9344, 0.4751, 0.4996], ["O", 0.6007, 0.7896, 0.8887], ["Al", 0.584, 0.6462, 0.9251], ["O", 0.7875, 0.2572, 0.8954], ["O", 0.0203, 0.2445, 0.9443], ["O", 0.0846, 0.8553, 0.8131]]}, "structure_after_r2scan": {"lattice_angstrom": [[10.88, 0.0, 0.0], [0.0, 10.88, 0.0], [0.0, 0.0, 30.173]], "sites_fractional": [["Si", 0.007, 0.0203, 0.4448], ["Si", 0.2193, 0.2182, 0.4524], ["Si", 0.0124, 0.5251, 0.4553], ["Si", 0.2254, 0.7215, 0.4472], ["Si", 0.5169, 0.0202, 0.4512], ["Si", 0.7214, 0.2381, 0.4541], ["Si", 0.5146, 0.5134, 0.4504], ["Si", 0.7213, 0.7261, 0.448], ["Si", 0.1191, 0.375, 0.4108], ["Si", 0.3691, 0.1225, 0.4072], ["Si", 0.1201, 0.8718, 0.4055], ["Si", 0.3685, 0.615, 0.4048], ["Si", 0.6212, 0.3744, 0.4057], ["Si", 0.8667, 0.1354, 0.4056], ["Si", 0.6213, 0.8767, 0.4062], ["Si", 0.8743, 0.6249, 0.4067], ["Si", 0.9976, 0.2551, 0.3612], ["Si", 0.2489, 0.9951, 0.3608], ["Si", 0.9966, 0.7495, 0.3601], ["Si", 0.245, 0.4913, 0.3608], ["Si", 0.4962, 0.2478, 0.3611], ["Si", 0.7494, 0.001, 0.3609], ["Si", 0.4946, 0.7478, 0.3613], ["Si", 0.7506, 0.4977, 0.361], ["Si", 0.125, 0.125, 0.3155], ["Si", 0.375, 0.375, 0.3155], ["Si", 0.125, 0.625, 0.3155], ["Si", 0.375, 0.875, 0.3155], ["Si", 0.625, 0.125, 0.3155], ["Si", 0.875, 0.375, 0.3155], ["Si", 0.625, 0.625, 0.3155], ["Si", 0.875, 0.875, 0.3155], ["Si", 0.0, 0.0, 0.2704], ["Si", 0.25, 0.25, 0.2704], ["Si", 0.0, 0.5, 0.2704], ["Si", 0.25, 0.75, 0.2704], ["Si", 0.5, 0.0, 0.2704], ["Si", 0.75, 0.25, 0.2704], ["Si", 0.5, 0.5, 0.2704], ["Si", 0.75, 0.75, 0.2704], ["Si", 0.125, 0.375, 0.2254], ["Si", 0.375, 0.125, 0.2254], ["Si", 0.125, 0.875, 0.2254], ["Si", 0.375, 0.625, 0.2254], ["Si", 0.625, 0.375, 0.2254], ["Si", 0.875, 0.125, 0.2254], ["Si", 0.625, 0.875, 0.2254], ["Si", 0.875, 0.625, 0.2254], ["Si", 0.0, 0.25, 0.1803], ["Si", 0.25, 0.0, 0.1803], ["Si", 0.0, 0.75, 0.1803], ["Si", 0.25, 0.5, 0.1803], ["Si", 0.5, 0.25, 0.1803], ["Si", 0.75, 0.0, 0.1803], ["Si", 0.5, 0.75, 0.1803], ["Si", 0.75, 0.5, 0.1803], ["Si", 0.125, 0.125, 0.1352], ["Si", 0.375, 0.375, 0.1352], ["Si", 0.125, 0.625, 0.1352], ["Si", 0.375, 0.875, 0.1352], ["Si", 0.625, 0.125, 0.1352], ["Si", 0.875, 0.375, 0.1352], ["Si", 0.625, 0.625, 0.1352], ["Si", 0.875, 0.875, 0.1352], ["Si", 0.9966, 0.9991, 0.0901], ["Si", 0.2558, 0.2518, 0.0902], ["Si", 0.006, 0.4912, 0.0881], ["Si", 0.2451, 0.7514, 0.0914], ["Si", 0.5089, 0.9954, 0.0902], ["Si", 0.7561, 0.2525, 0.0896], ["Si", 0.4961, 0.5036, 0.0906], ["Si", 0.7514, 0.7489, 0.0865], ["Si", 0.1419, 0.3716, 0.0399], ["Si", 0.3905, 0.1308, 0.0483], ["Si", 0.1152, 0.8691, 0.045], ["Si", 0.3765, 0.639, 0.0462], ["Si", 0.6263, 0.3816, 0.0475], ["Si", 0.892, 0.1351, 0.043], ["Si", 0.6281, 0.8789, 0.0383], ["Si", 0.8796, 0.615, 0.0432], ["Si", 0.0586, 0.2098, 0.9944], ["Si", 0.2544, 0.0028, 0.0127], ["Si", 0.0271, 0.7105, 0.9978], ["Si", 0.2535, 0.5245, 0.9987], ["Si", 0.5401, 0.2306, 0.0021], ["Si", 0.756, 0.0248, 0.9994], ["Si", 0.4502, 0.7975, 0.9988], ["Si", 0.7439, 0.4993, 0.9986], ["Al", 0.9532, 0.9029, 0.9253], ["Lu", 0.8466, 0.9123, 0.5413], ["O", 0.2174, 0.1277, 0.8332], ["O", 0.6267, 0.2795, 0.5943], ["O", 0.7149, 0.0376, 0.5714], ["O", 0.1698, 0.1013, 0.9798], ["Al", 0.0184, 0.2888, 0.6031], ["Al", 0.4814, 0.398, 0.7236], ["O", 0.692, 0.5332, 0.7507], ["Al", 0.153, 0.8059, 0.8643], ["Al", 0.7494, 0.7773, 0.8649], ["O", 0.6798, 0.6, 0.9668], ["Lu", 0.5185, 0.4371, 0.5636], ["Al", 0.8262, 0.4154, 0.5334], ["O", 0.0633, 0.3807, 0.8454], ["O", 0.2254, 0.3499, 0.7761], ["O", 0.9643, 0.9096, 0.7409], ["O", 0.9209, 0.9689, 0.4831], ["O", 0.682, 0.0454, 0.7558], ["Lu", 0.5958, 0.1644, 0.9049], ["O", 0.6132, 0.7777, 0.7322], ["O", 0.8868, 0.4784, 0.6785], ["Lu", 0.9902, 0.0696, 0.6891], ["Lu", 0.6365, 0.908, 0.6255], ["Al", 0.6815, 0.1446, 0.7113], ["O", 0.8258, 0.9465, 0.6603], ["O", 0.294, 0.5074, 0.8508], ["O", 0.6167, 0.6229, 0.4628], ["Al", 0.3622, 0.6397, 0.8273], ["O", 0.6149, 0.131, 0.4699], ["Lu", 0.2477, 0.0952, 0.9005], ["Lu", 0.6141, 0.4687, 0.8231], ["O", 0.9135, 0.1313, 0.8194], ["Lu", 0.3213, 0.9563, 0.6295], ["Lu", 0.8173, 0.8055, 0.7054], ["O", 0.0207, 0.8931, 0.5682], ["O", 0.5194, 0.3107, 0.8675], ["O", 0.7993, 0.6325, 0.8782], ["O", 0.0074, 0.4179, 0.7482], ["Al", 0.9442, 0.6271, 0.9023], ["O", 0.322, 0.7832, 0.8597], ["Lu", 0.4721, 0.2078, 0.6472], ["O", 0.604, 0.2934, 0.7076], ["O", 0.2761, 0.6437, 0.778], ["O", 0.7465, 0.8085, 0.8075], ["O", 0.4802, 0.4517, 0.4973], ["Al", 0.7868, 0.2153, 0.838], ["Al", 0.8881, 0.342, 0.9293], ["O", 0.4344, 0.0217, 0.894], ["O", 0.2767, 0.2545, 0.4996], ["Lu", 0.2028, 0.5162, 0.615], ["O", 0.4688, 0.8095, 0.6436], ["Al", 0.5724, 0.0547, 0.7978], ["O", 0.6308, 0.0893, 0.6605], ["Lu", 0.2935, 0.0384, 0.7466], ["O", 0.3486, 0.9087, 0.9863], ["Al", 0.4066, 0.8365, 0.5241], ["O", 0.3651, 0.3387, 0.6874], ["O", 0.1138, 0.9719, 0.6434], ["Lu", 0.362, 0.2856, 0.8221], ["O", 0.8695, 0.8802, 0.8767], ["O", 0.0363, 0.5978, 0.5972], ["O", 0.3594, 0.0772, 0.6837], ["O", 0.4378, 0.1312, 0.7833], ["O", 0.7557, 0.7681, 0.4993], ["Lu", 0.8095, 0.3815, 0.7338], ["O", 0.7603, 0.7694, 0.5851], ["O", 0.1647, 0.5224, 0.6872], ["O", 0.5236, 0.5245, 0.8961], ["O", 0.462, 0.7314, 0.9518], ["Al", 0.6189, 0.6262, 0.7106], ["O", 0.8005, 0.3786, 0.9751], ["O", 0.8811, 0.3691, 0.5873], ["O", 0.4743, 0.5568, 0.7044], ["Al", 0.4627, 0.8742, 0.87], ["O", 0.7523, 0.2963, 0.5032], ["Lu", 0.554, 0.1336, 0.5472], ["O", 0.4781, 0.0363, 0.5992], ["O", 0.1243, 0.137, 0.7379], ["O", 0.4061, 0.2744, 0.5767], ["Al", 0.0075, 0.56, 0.7064], ["O", 0.8441, 0.9783, 0.9588], ["Al", 0.5949, 0.7815, 0.7887], ["Lu", 0.1265, 0.5172, 0.7981], ["Al", 0.6769, 0.6912, 0.5434], ["Al", 0.399, 0.7176, 0.6021], ["O", 0.5218, 0.7384, 0.5511], ["Al", 0.0801, 0.03, 0.5886], ["Lu", 0.0762, 0.2288, 0.8027], ["O", 0.9641, 0.7468, 0.948], ["O", 0.4777, 0.4008, 0.7813], ["Lu", 0.1612, 0.4458, 0.9003], ["O", 0.1544, 0.3464, 0.5799], ["O", 0.9604, 0.7027, 0.6731], ["O", 0.6433, 0.1241, 0.9802], ["O", 0.3917, 0.5556, 0.5952], ["O", 0.2507, 0.7108, 0.6393], ["O", 0.222, 0.0935, 0.5769], ["O", 0.1402, 0.6186, 0.9821], ["Al", 0.0927, 0.8112, 0.7582], ["O", 0.7568, 0.3376, 0.8033], ["O", 0.0355, 0.66, 0.7535], ["Lu", 0.3096, 0.6708, 0.7084], ["O", 0.5201, 0.6551, 0.8135], ["O", 0.8305, 0.1968, 0.6968], ["O", 0.4769, 0.973, 0.502], ["O", 0.1207, 0.6264, 0.4683], ["O", 0.6664, 0.1023, 0.8424], ["O", 0.7136, 0.5314, 0.5544], ["Lu", 0.8973, 0.9443, 0.8087], ["Lu", 0.8453, 0.5799, 0.6214], ["O", 0.0559, 0.2523, 0.6578], ["O", 0.4974, 0.2865, 0.9541], ["Lu", 0.0711, 0.7767, 0.622], ["O", 0.3148, 0.4748, 0.9525], ["O", 0.5127, 0.9062, 0.8134], ["O", 0.2957, 0.2895, 0.8979], ["O", 0.1087, 0.9249, 0.9043], ["O", 0.1133, 0.1148, 0.4637], ["O", 0.3156, 0.8324, 0.5714], ["O", 0.0831, 0.6577, 0.8722], ["O", 0.9615, 0.1388, 0.589], ["O", 0.71, 0.6675, 0.6652], ["O", 0.2294, 0.8533, 0.73], ["Lu", 0.176, 0.3244, 0.7079], ["Al", 0.4311, 0.3942, 0.9137], ["O", 0.97, 0.4809, 0.922], ["Lu", 0.7769, 0.1793, 0.6185], ["O", 0.3153, 0.7801, 0.4833], ["Al", 0.2593, 0.2394, 0.5563], ["O", 0.9385, 0.4776, 0.4988], ["O", 0.6009, 0.7896, 0.8887], ["Al", 0.5781, 0.6498, 0.9255], ["O", 0.7874, 0.2586, 0.8944], ["O", 0.0183, 0.249, 0.9442], ["O", 0.0865, 0.8602, 0.8142]]}, "definitions": "The barrier for holes is the channel's valence edge less the insulator's, and that for electrons is the insulator's conduction edge less the channel's. By our own rule, the glass's valence edge passes over one filled level for every 20 anions, which in oxides usually puts it 0.2 to 0.7 eV under the highest, and with nitrogen can put it further. Its conduction edge passes over up to as many empty levels that are spread over fewer than ten atoms.", "run_times": ["r²SCAN and HSE06 on the channel's crystal in our DFT code (8 atoms): 26 s on 16 vCPUs (Intel Xeon).", "melt, quench and vibrations of the glass with PET-MAD, 6 runs (110 atoms): 2,992 to 3,443 s each on 4 vCPUs (AMD EPYC).", "r²SCAN relaxation of the glass in our DFT code, 6 runs (110 atoms): 153 to 963 s each on 16 vCPUs (AMD EPYC, Intel Xeon).", "levels of the glass in our DFT code, once with HSE06 and twice with dielectric-dependent PBE0, 6 runs (110 atoms): 305 to 1,086 s each on 16 vCPUs (AMD EPYC, Intel Xeon).", "melt and quench of the insulator on the channel with PET-MAD, 10 runs (224 atoms): 840 to 2,180 s each on 16 vCPUs (AMD EPYC, Intel Xeon).", "r²SCAN relaxation of the stack in our DFT code, 10 runs (224 atoms): 108 to 184 s each on 16 vCPUs (AMD EPYC, Intel Xeon)."]}